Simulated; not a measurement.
{"formula": "La2IrSn8", "space_group": "P4/mmm", "property": "orbital make-up of the electronic states", "method": {"name": "r²SCAN, with Löwdin's projections of the states", "program": "our DFT code", "known_error": "In our tests on 61 crystals, our DFT code and VASP agreed within 0.05 eV on a centre and 1 point on a share nine times in ten, but another choice of orbitals often changes a share by 10 to 60% of itself, and typically moves a centre by 0.1 eV, or by 0.3 for an early metal's d and 0.7 for a metal's p."}, "notes": ["Our DFT code projects the states on free atoms' orbitals, made orthogonal by Löwdin's method, and our own script averages over energy, so counts and shares are approximate.", "A shell's centre is the mean energy of the middle 80% of its filled states, over all its element's atoms, and its marks are the means around their 10% and 90% points. Its count includes its share of the bonds, so a formally empty shell has one too.", "Energies are from the Fermi level, and states are counted down to −12 eV, or −17 for La 5d, Sn 5s and Sn 5p. A shell may have gaps between its marks, so its centre is a mean and needn't be a level. Weight in a distant band can pull a mark far out, and the centre too.", "Densities of states are of both spins, and are converged to about 5%, except beside narrow peaks and in dips. Those at the Fermi level are averaged over about 0.1 eV, so beside a steep edge they take in its tail.", "The rest of the states lies in shells that aren't named, such as most elements' outer s, or in no orbital, as between the atoms. Most metals' empty p shells aren't projected on, so their neighbours' counts and shares take in part of that weight.", "The d shell of La is wide enough to take in part of the neighbours' states, so its weight in the filled states and at the Fermi level can be too high.", "The f shell of La is empty in the free atom, so its count is mixed in from other states, and its weight in the filled states and at the Fermi level depends much on the projection.", "These states are calculated without spin–orbit coupling, which would split Ir 5d and Sn 5p.", "The remaining notes are on the crystal's structure and ground state.", "r²SCAN puts grey tin, the reference for Sn, about 0.1 eV per atom too far below white tin, the metal (against the real difference in Mehl et al., arXiv:2010.07168). So a metal's formation energy can be about 0.1 eV too high for each Sn atom, as our fit to measured intermetallics also finds, with a wide scatter. That changes its energy above the hull only where elemental Sn is a competing phase."], "values": {"filled_shells": {"La 5d": {"electrons_per_atom": 2.4, "centre_eV": -3.19, "lower_mark_eV": -7.7, "upper_mark_eV": -0.7}, "La 4f": {"electrons_per_atom": 0.3, "centre_eV": -1.3, "lower_mark_eV": -4.3, "upper_mark_eV": -0.2}, "Ir 5d": {"electrons_per_atom": 8.2, "centre_eV": -3.24, "lower_mark_eV": -5.3, "upper_mark_eV": -1.5}, "Sn 5s": {"electrons_per_atom": 1.5, "centre_eV": -7.33, "lower_mark_eV": -9.9, "upper_mark_eV": -2.5}, "Sn 5p": {"electrons_per_atom": 2.4, "centre_eV": -3.24, "lower_mark_eV": -7.7, "upper_mark_eV": -0.8}}, "states_at_the_fermi_level_per_eV_per_atom": 0.3, "mean_states_per_eV_per_atom_in_ranges_from_the_fermi_level": {"−1.5 to 0 eV": 0.45, "−0.3 to 0 eV": 0.33, "0 to 0.3 eV": 0.41, "0 to 1.5 eV": 0.58}, "shares_at_the_fermi_level_percent": {"Sn 5p": 54, "La 5d": 15, "Sn 5s": 12, "La 4f": 9, "Ir 5d": 6, "the rest": 5}, "states_at_the_fermi_level_per_eV_per_atom_of_its_element": {"La 5d": 0.25, "La 4f": 0.14, "Ir 5d": 0.19, "Sn 5s": 0.048, "Sn 5p": 0.22}}, "structure": {"cell": {"a": 4.763, "c": 12.507}, "sites": [["La", "2g", 0, 0, 0.3125], ["Ir", "1a", 0, 0, 0], ["Sn", "2e", 0, 0.5, 0.5], ["Sn", "2h", 0.5, 0.5, 0.3008], ["Sn", "4i", 0, 0.5, 0.1196]], "relaxed_in": "r²SCAN", "starting_structure": "a calculated one from the Alexandria database"}, "ground_state": {"method": "r²SCAN", "program": "our DFT code", "energy_above_hull_meV_per_atom": 59, "magnetic_order": "none"}, "notes_on_the_results": {"notes": ["Within 1.5 eV of the Fermi level the density of states, per eV and atom and averaged over about 0.1 eV, is highest (0.87) at the upper end of that range. Within 1.5 eV of the Fermi level it is lowest (0.30) at the Fermi level."]}, "run_times": {"this_property": ["Our DFT code, r²SCAN single point with density of states (11 atoms, 192 k-points, 1,176-point k-mesh for the density of states): 26 s on 16 vCPUs (AMD EPYC)."]}}